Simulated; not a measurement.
{"formula": "MgHfAu4", "space_group": "C2/m", "property": "plasma frequency and Fermi velocity", "method": {"name": "r²SCAN", "program": "The DFT code and BoltzTraP2 26.3.1", "known_error": "In our tests on 28 metals, its plasma frequencies missed the measured ones by 13% in the median and were mostly too high, most of all in the magnets Fe and FeSn, at 1.7 and 2.6 times the measured."}, "notes": ["BoltzTraP2 interpolated the bands from 516 irreducible k-points. The sums over the Fermi surface are at 300 K, without spin–orbit coupling. The plasma frequency is Drude's, unscreened. All electrons are taken to have one mean free path λ, which isn't calculated. Correlations that make electrons heavier are left out."], "values": {"plasma_frequency_eV": 4.52, "rms_fermi_velocity_1e5_m_per_s": 6.84, "resistivity_times_mean_free_path_1e-16_ohm_m2": 17.7, "lowest_plasma_frequency_eV": 3.51, "highest_plasma_frequency_eV": 5.09, "resistivity_times_mean_free_path_along_best_axis_1e-16_ohm_m2": 13.4, "resistivity_times_mean_free_path_along_worst_axis_1e-16_ohm_m2": 26.3}, "structure": {"cell": {"a": 9.398, "b": 3.503, "c": 7.045, "beta": 111.59}, "sites": [["Mg", "2a", 0, 0, 0], ["Hf", "2c", 0, 0, 0.5], ["Au", "4i", 0.3366, 0, 0.6676], ["Au", "4i", 0.3374, 0, 0.169]], "relaxed_in": "r²SCAN", "starting_structure": "a calculated one from the Alexandria database"}, "ground_state": {"method": "r²SCAN", "program": "dft", "energy_above_hull_meV_per_atom": 0, "magnetic_order": "none"}, "notes_on_the_results": {"notes": ["The plasma frequency is 5.09 eV at 8° from c, 4.79 along b and 3.51 at 8° from the normal to the bc plane, with a root mean square of 4.52. On their own k-mesh, these sums have 0.30 states per eV and atom at the Fermi level.", "The resistivity times λ is 13.4 × 10⁻¹⁶ Ω m² at 8° from c, 17.6 along b and 26.3 at 8° from the normal to the bc plane, with a harmonic mean of 17.7."]}, "run_times": {"this_property": ["r²SCAN single point with band energies, 3 runs (6 atoms, 480 k-points): from 9 s (bands at 209 k-points) to 13 s (bands at 516 k-points) on 16 vCPUs (AMD EPYC), summing to 33 s.", "BoltzTraP2, band interpolation and Boltzmann transport, 2 runs (6 atoms, 3 bands): 8 s (209 irreducible k-points) and 8 s (516 irreducible k-points) on 4 vCPUs (AMD EPYC).", "Together these used 9.9 vCPU-minutes."]}}